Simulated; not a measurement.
{"title": "Diffusion of Mn through Ni₃Si, as an interstitial", "series": ["Guests in Ni₃Si, between the sites", "Mn in silicides, between the sites"], "method": "Plane-wave PAW DFT in our DFT code, in a neutral periodic cell of the ideal crystal, of fixed size, at 0 K, with no zero-point energy or spin–orbit coupling. The learned potential PET-MAD-S 1.6 proposed starting structures, and gives none of the values. r²SCAN relaxed them with quicker settings: a 2×2×2 k-mesh, a smearing of 0.2 eV, coarser grids, larger cores for a host's late metals, and plane waves that fade out around 390 eV. r²SCAN's energies are single points at those structures, on a 7×7×7 mesh (interpolated from a coarser one) with that cutoff at 510 eV and a search for lower electronic and magnetic states, and are extrapolated from a smearing of 0.1 eV to none. PBEsol, RPBE and optB86b-vdW gave single points on the coarse mesh, with spin only where r²SCAN has moments and with those structures stretched to each one's own lattice, and take r²SCAN's correction for the mesh.", "search": "The potential found 11 forms and tried 78 paths between them. r²SCAN then made 25 relaxations, screened the saddles that could matter by single points, and made 25 climbing-image elastic bands, from bent starts. No saddle's vibrations were calculated. The search lets the guest push out a host atom that stays near, but adds no other defect to the ideal crystal. This is diffusion through the perfect lattice, while in a real film grain boundaries are often much faster.", "definitions": "The migration barrier is the highest saddle of the lowest path found on which the guest can travel without end, over the defect's lowest form. The highest saddle over the guest's own element is the solution energy plus the barrier. The guest comes from face-centred cubic Mn (not the measured α phase), begun antiferromagnetic, whose atoms' moments, in μB, are 3.7 in r²SCAN, 0.8 in PBEsol, 2.1 in RPBE and 1.3 in optB86b-vdW. A relaxation volume is by how much the defect would swell a free crystal, and directions are on the conventional cell's three axes.", "known_errors": "Interstitials' barriers in compounds haven't been checked against measurements. In tests, a final mesh 1.6 times as dense moved 9 barriers by 0.01 eV on average (0.4% of their size, and 0.03 eV at most), and 21 vacancies' formation energies by 0.03 eV on average (1.4% of their size, and 0.13 eV at most). Cells of twice the size moved 14 barriers by 0.09 eV on average (3.0% of their size, and 0.39 eV at most), and 12 vacancies' formation energies by 0.07 eV on average (2.3% of their size, and 0.29 eV at most). VASP in our DFT code's place moved 7 barriers by 0.01 eV on average (0.3% of their size, and 0.02 eV at most), and 4 vacancies' formation energies by 0.01 eV on average (0.3% of their size, and 0.02 eV at most). The search can miss a lower path or form. Of 53 routes that a test searched again, twice as hard and with other potentials, 4 ended with a saddle or a resting form over 0.1 eV lower, and 2 with one that much higher, by up to 23% of the barrier. ", "host": {"name": "Ni₃Si", "structure": "Cu₃Au type", "space_group": "Pm-3m (221)", "r²SCAN lattice constants, Å": [3.464, 3.464, 3.464], "r²SCAN bulk modulus, GPa": 240, "supercell": "108 sites, at least 10.39 Å from their images", "formation energy, eV per atom": {"r²SCAN": -0.43, "PBEsol": -0.53, "RPBE": -0.43, "optB86b-vdW": -0.45}, "r²SCAN mean Bader charges, e": {"Ni": -0.16, "Si": 0.47}, "r²SCAN chemical potentials, in eV from the pure elements'": {"Ni-rich": {"Ni": 0.0, "Si": -1.74}, "Si-rich": {"Ni": -0.58, "Si": 0.0}}}, "values": {"migration barrier, eV": {"r²SCAN": 1.17, "PBEsol": 0.67, "RPBE": 0.76, "optB86b-vdW": 0.66}, "solution energy, eV": {"r²SCAN": 3.59, "PBEsol": 4.06, "RPBE": 3.28, "optB86b-vdW": 3.62}, "highest saddle over the guest's own element, eV": {"r²SCAN": 4.76, "PBEsol": 4.74, "RPBE": 4.04, "optB86b-vdW": 4.27}, "directions": "That barrier is for travel within the (1 0 0) plane or any equivalent.", "migration barrier in all three dimensions, eV": {"r²SCAN": 1.42, "PBEsol": 1.34, "RPBE": 1.23, "optB86b-vdW": 1.26}, "with the guest never resting on a host atom's site": {"lowest such form over the lowest of all, eV": {"r²SCAN": 1.04, "PBEsol": 0.54, "RPBE": 0.66, "optB86b-vdW": 0.55}, "migration barrier from that form, eV": {"r²SCAN": 0.77, "PBEsol": 1.02, "RPBE": 0.82, "optB86b-vdW": 0.92}}, "agreement": "r²SCAN, PBEsol, RPBE and optB86b-vdW put the migration barrier from 0.66 to 1.17 eV, a spread of 44% of r²SCAN's value."}, "rates": {"about": "Each is log₁₀ of a rate in s⁻¹, as ν exp(−E/kT) with that functional's energy. ν is 3.5 THz, the frequency in a sine-shaped well of the limiting hop's r²SCAN height, length and mass. That leaves out the entropy and the number of equivalent hops, which can add two or more decades, and an error of 0.1 eV is 0.75 decades at 400 °C.", "one interstitial's passages over the highest saddle": {"100 °C": {"r²SCAN": -3.3, "PBEsol": 3.4, "RPBE": 2.3, "optB86b-vdW": 3.7}, "400 °C": {"r²SCAN": 3.7, "PBEsol": 7.5, "RPBE": 6.9, "optB86b-vdW": 7.6}, "800 °C": {"r²SCAN": 7.0, "PBEsol": 9.4, "RPBE": 9.0, "optB86b-vdW": 9.5}}}, "the lowest form, in r²SCAN": {"form": "The guest is on a site of Ni, 0.12 Å from its centre. Empty or shared site: Ni (2.3 Å from the guest). An atom of Ni (2.5 Å from the guest) lies off the sites, 2.04 Å from an atom of Ni. An atom of Ni (2.5 Å from the guest) lies off the sites, 2.04 Å from an atom of Ni.", "guest's nearest atoms' distances, Å": {"Ni": [2.49, 2.5, 2.5, 2.5, 2.52, 2.52, 2.53, 2.54, 2.54], "Si": [2.6, 2.6, 2.61, 2.61]}, "guest's Bader charge, e": 0.76, "guest's Bader volume, Å³": 9.6, "guest's moment, μB": 3.4, "relaxation volume, Å³": 22.3, "atoms around the guest (x y z from it, Å)": "Ni -1.63 0.00 1.88; Ni 1.86 0.00 -1.67; Ni -1.64 1.85 0.37; Ni -1.65 -1.85 0.37; Ni 1.82 1.74 0.08; Ni 1.82 -1.74 0.08; Ni 1.78 0.00 1.80; Ni -1.62 -1.02 -1.67; Ni -1.62 1.02 -1.67; Si 0.34 -1.91 -1.73; Si 0.34 1.91 -1.73; Si 0.11 -1.79 1.89; Si 0.11 1.79 1.89; Ni -3.30 0.00 0.02; Ni 0.05 0.00 -3.33; Ni 0.11 -3.49 0.09; Ni 0.11 3.49 0.09"}, "the highest saddle, in r²SCAN": {"on a hop in which": "the guest moves 1.69 Å and an atom of Ni moves 1.69 Å", "guest's nearest atoms' distances, Å": {"Ni": [2.11, 2.11, 2.29, 2.29, 2.5, 2.5], "Si": [2.24, 2.24]}, "guest's Bader charge, e": 0.23, "guest's Bader volume, Å³": 9.9, "guest's moment, μB": 2.63, "relaxation volume, Å³": 22.4, "atoms around the guest (x y z from it, Å)": "Ni 0.47 -2.05 0.00; Ni -2.05 0.47 0.00; Si 0.50 0.51 -2.12; Si 0.50 0.51 2.12; Ni 2.24 0.47 0.00; Ni 0.47 2.24 0.00; Ni -1.29 -1.29 -1.71; Ni -1.29 -1.29 1.71; Ni 2.10 -1.29 1.71; Ni 2.10 -1.29 -1.71; Ni -1.29 2.10 -1.71; Ni -1.29 2.10 1.71; Ni -3.14 -1.49 0.00; Ni -1.49 -3.14 0.00"}, "path": {"about": "Energies here are r²SCAN's with the quicker settings, over form A, which is the lowest with the final ones. These hops can be repeated without end, and each round advances the guest by 3.46 Å along [0 1 0] on average.", "forms": {"A": {"energy, eV": 0.0, "form": "The guest is on a site of Ni, 0.12 Å from its centre. Empty or shared site: Ni (2.3 Å from the guest). An atom of Ni (2.5 Å from the guest) lies off the sites, 2.04 Å from an atom of Ni. An atom of Ni (2.5 Å from the guest) lies off the sites, 2.04 Å from an atom of Ni."}, "B": {"energy, eV": 0.17, "form": "The guest is on a site of Ni, 0.06 Å from its centre. Empty or shared site: Ni (3.4 Å from the guest). An atom of Ni (2.4 Å from the guest) lies off the sites, 2.04 Å from an atom of Ni. An atom of Ni (4.4 Å from the guest) lies off the sites, 2.04 Å from an atom of Ni."}, "C": {"energy, eV": 0.31, "form": "The guest is on a site of Ni, 0.19 Å from its centre. Empty or shared site: Ni (2.6 Å from the guest). An atom of Ni (2.2 Å from the guest) lies off the sites, 2.03 Å from an atom of Ni. An atom of Ni (3.4 Å from the guest) lies off the sites, 2.03 Å from an atom of Ni."}, "D": {"energy, eV": 1.01, "form": "The guest lies off the sites, 1.01 Å from the nearest. Empty or shared site: Ni (1.0 Å from the guest). An atom of Ni lies off the sites, 2.03 Å from the guest."}, "E": {"energy, eV": 0.15, "form": "The guest is on a site of Ni, 0.06 Å from its centre. Empty or shared site: Ni (3.5 Å from the guest). An atom of Ni (3.6 Å from the guest) lies off the sites, 2.03 Å from an atom of Ni. An atom of Ni (3.6 Å from the guest) lies off the sites, 2.03 Å from an atom of Ni."}}, "hops": [{"from": "B", "to": "C", "in which": "an atom of Ni moves 0.93 Å", "top, eV": 0.36}, {"from": "C", "to": "D", "in which": "the guest moves 1.69 Å and an atom of Ni moves 1.69 Å", "top, eV": 1.11}, {"from": "D", "to": "C", "in which": "the guest moves 1.69 Å and an atom of Ni moves 1.69 Å", "top, eV": 1.11}, {"from": "C", "to": "E", "in which": "an atom of Ni moves 0.94 Å", "top, eV": 0.37}, {"from": "E", "to": "C", "in which": "an atom of Ni moves 0.94 Å", "top, eV": 0.37}, {"from": "C", "to": "B", "in which": "an atom of Ni moves 0.93 Å", "top, eV": 0.36}]}, "run_times": ["r²SCAN relaxation of the perfect supercell, in our DFT code (108 atoms): 38 s on 16 vCPUs (AMD EPYC).", "r²SCAN single points at the full cutoff, on the fine mesh with a search for lower electronic states, and on the coarse mesh, in our DFT code, 6 runs (108 to 109 atoms): 33 to 80 s each on one H100.", "single points in PBEsol, RPBE, optB86b-vdW, in our DFT code, 2 runs (108 to 109 atoms): 28 to 110 s each on one H100.", "relaxations of a reference crystal or molecule in each functional, in our DFT code, 8 runs (1 to 8 atoms): 6 to 33 s each on 8 vCPUs (AMD EPYC).", "a search for forms and paths with the learned potential PET-MAD-S 1.6, which only proposes structures (109 atoms): 1,981 s on 8 vCPUs (AMD EPYC).", "a stretch of the search for the lowest path, which is many r²SCAN relaxations and elastic bands, in our DFT code (109 atoms): 1,224 s on one H100."]}